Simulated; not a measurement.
{"formula": "NaBS2", "space_group": "R-3c", "property": "point defect", "of": {"defect": "Cl on S's site", "site": ["S", "18e", 0.2354, 0, 0.25]}, "method": {"name": "HSE06 supercell at one k-point, with the atoms held where r²SCAN left them after a search in PBEsol, and corrected for its size", "program": "VASP 6.6.1, with our DFT code for the band gap and the permittivities, and pydefect 0.10.1 for the correction"}, "notes": ["Only the nearest neighbours are listed, so longer bonds may be left out.", "The remaining notes are on the crystal's structure and ground state.", "The gap in r²SCAN is typically 20 to 30% too narrow, by our tests."], "caution": "Some of these results are doubtful; see the notes after them.", "values": {"host_band_gap_eV": 3.5, "stable_charges": [1, 0, -1], "further_charges_may_be_stable": true, "transition_levels": [{"charges": "+1/0", "above_valence_band_eV": 2.67, "below_conduction_band_eV": 0.83}, {"charges": "0/-1", "above_valence_band_eV": 3.27, "below_conduction_band_eV": 0.23}]}, "structure": {"cell": {"a": 15.09, "c": 7.475}, "sites": [["Na", "18e", 0.4624, 0, 0.25], ["B", "18e", 0.1182, 0, 0.25], ["S", "18e", 0.2354, 0, 0.25], ["S", "18e", 0.8764, 0, 0.25]], "relaxed_in": "r²SCAN", "starting_structure": "a measured one from the Crystallography Open Database"}, "ground_state": {"method": "r²SCAN", "program": "our DFT code", "energy_above_hull_meV_per_atom": 3, "magnetic_order": "none"}, "notes_on_the_results": {"notes": ["Charges from +1 to −1 were calculated, in a supercell of 48 atoms whose images lie 10.0 Å apart. There, at one mean-value k-point, away from Γ, VASP relaxed 13 defect structures with PBEsol, and then, with r²SCAN, the best at each charge that the defect held. A relaxation stops, often at its first step in the second functional, once it is predicted to gain under 4 meV more in the first or 8 meV in the second, and that gain is counted. One that runs out of steps may have up to 50 meV left. The size correction (after Kumagai and Oba) uses a static permittivity of 7.4 to 9.5 by axis. Of two sites it is on the one that is lowest at a charge of +1, by 1.26 eV in PBEsol. Its other charges were started only there, and on another site its levels may differ.", "VASP then ran HSE06 on four of the defect's structures and on the perfect cell, with the atoms held. Those are the states that were stable in r²SCAN or might become so, and the hybrid hasn't tested any other charge. The valence-band top is the perfect cell's highest level, moved by r²SCAN's step from its k-point to the true top, and the gap of 3.5 eV is HSE06's by our DFT code.", "As the Fermi level rises through the gap, the defect's charge goes from +1 to 0, then −1. (+1/0) lies 2.67 eV above the valence-band top and 0.83 eV below the conduction-band bottom. (0/−1) lies 3.27 eV above the valence-band top and 0.23 eV below the conduction-band bottom.", "Counting from the valence-band top, the study from r²SCAN's energies, in the same gap, has (+1/0) at 2.29 eV. That study's energy at a charge of 0 isn't plain r²SCAN's, whose self-interaction tends to spread a carrier. The trapped electron's energy is taken from its orbital, as calculated in the same structure without that carrier.", "At a charge of +1, it has 1 B at 1.78 Å, where S had 1 B at 1.77 Å. At a charge of 0, with one unpaired electron and 69% of the atoms' spin on one B, it has 1 B at 1.85 Å, where S had 1 B at 1.77 Å, and lies 0.3 Å off the site. At a charge of −1, it has 5 Na at 2.70 to 3.20 Å, 1 B at 2.98 Å and 1 S at 3.20 Å, where S had 1 B at 1.77 Å and 2 Na at 2.95 to 3.05 Å, and lies 1.0 Å off the site, and one B atom has moved 0.9 Å off its site.", "With self-interaction taken out, the study in r²SCAN traps an electron 1.21 eV from the conduction-band bottom, at a charge of 0. Methods can differ by half an eV or more on such a carrier, even on one structure.", "No starting structure put a second electron into the first one's distortion, so a state with two may lie lower than any here, which would deepen its level or add one.", "HSE06 often makes so wide a gap too narrow, by a few tenths of an eV or, in the widest, by over 2 eV, so levels may lie further from one edge or both than is given, and one just inside the true gap may be missed."], "on_the_method": {"known_error": "Twenty donors' levels were 0.13 eV from measured ones on average, but the eight deeper than 0.1 eV were 0.3 off and the worst 1.2."}}, "run_times": {"this_property": ["Our DFT code, r²SCAN single point (24 atoms, 3×3×3 k-mesh): 10 s on 4 vCPUs (Intel Xeon).", "Our DFT code, HSE06 single point with band energies (24 atoms, 3×3×3 k-mesh, bands at 2 k-points): 94 s on 16 vCPUs (Intel Xeon).", "Our DFT code, r²SCAN single point with band energies (24 atoms, 54 k-points, bands at 4 k-points): 15 s on 4 vCPUs (Intel Xeon).", "Our DFT code, r²SCAN DFPT Γ-point phonons, permittivity and Born charges with their ground state (24 atoms, 32 k-points, further k-points of its own for the field's response): 1.8 min on 16 vCPUs (Intel Xeon).", "pydefect, finite-size charge corrections, 17 runs: 2 to 6 s each on 4 vCPUs (AMD EPYC), summing to 52 s.", "Its runs, timed or not, include those on the perfect crystal, and the semilocal search for the defect's structures."]}}